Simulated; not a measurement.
{"fragment": "O", "formula": "O", "covered_by": "(MeCp)*, 3 in the cell, or 1.9 a nm²", "abbreviations": {"MeCp": "methylcyclopentadienyl, C6H7"}, "face": "Ir(111)", "about": "Part of a network of reactions for the thermal atomic layer deposition of Ir on itself. The slab was cut from the crystal at rev-vdW-DF2's lattice (a = 3.859 Å), and is 11.1 Å thick, with its lowest 67% of atoms held. In rev-vdW-DF2's tests of this slab with Cl, CO and an adatom, a finer k-mesh than the energies' moved an energy of adsorption by up to 0.02 eV (1.0%), a wider cell (where the site was the same) by 0.05 eV (2.3%), and more held layers by 0.06 eV (2.9%), where the percentages are of those energies' mean size.", "method": "Plane-wave PAW DFT in our DFT code. rev-vdW-DF2 made the structures and vibrations, from starts that learned potentials proposed, and r²SCAN+rVV10, optB88-vdW and RPBE are single points on those structures. optB88-vdW is close kin to rev-vdW-DF2, so their agreement shows little. RPBE has no dispersion, so it binds large fragments too weakly, to the slab and to each other. A star marks what is adsorbed. Energies are electronic, with no zero-point energy unless they say so. PET-MAD ran with D3 dispersion. The slab is Ir150, with its lowest 100 atoms held, in a cell of 1.61 nm² by 27.5 Å, with a dipole correction. Its k-mesh is 2×2 shifted for structures and 3×3 shifted for energies, which are extrapolated from a Gaussian smearing of 0.2 eV. Each energy had a search for lower electronic states. rev-vdW-DF2's also tested for a magnet, and the other methods have spin only where it found one. In a bond or a structure the slab's atoms are marked (s) and the layer's (l), and z is from the slab's highest atom under the layer alone. Atoms count as bonded within 1.22 times the sum of their covalent radii plus 0.1 Å, and hollows of different stacking aren't told apart. Wavenumbers are with the slab held still, so by the reduced mass the stretch of a bond to one of its atoms is too low, by up to about half where that atom is much the lighter. The layer is held still too, so the stretch of a heavy atom's bond to one of its light atoms can be several times too low. The layer's copies are spectators, and whatever the equation names is added to them. Every structure has that same count, which stay whole on the slab but are arranged anew, and its energy is taken against the layer alone, as its own search arranged it, which needn't be the lowest way. What is added can squeeze the spectators into the rest of a small cell, which can cost more than on a wide face at this coverage. Only a metal atom that is added, bare or in a complex, may bond to spectators, and not if one of its ligands is their like. Any other bond to one counts as another species, and so as another step. Whether such a layer would form, or last at a process's temperature, isn't tested here.", "the_layer_alone_in_rev-vdW-DF2": {"copies_by_their_bonds": {"C to 1 Ir (×5)": 3}}, "known_errors": ["Against 9 binding energies of H, O and small molecules on Ru, Rh and Ir, derived from measurements, the mean absolute error was 0.33 eV (29% of the mean size) in rev-vdW-DF2, 0.49 (43%) in r²SCAN+rVV10, 0.33 (29%) in optB88-vdW and 0.29 (25%) in RPBE. In rev-vdW-DF2, all of them were too strong. RPBE's error is mostly that of NH₃ and two alkanes, which it binds too weakly or not at all. In rev-vdW-DF2, 7 differences between them of over 0.2 eV (0.61 on average) were 25% off, and 100% had the right sign. So rev-vdW-DF2 missed our pass mark (0.2 eV and 25%, with differences under 50% off and 85% right in sign). Trends between faces are barely tested. No measured case had a halogen, a precursor or a large ligand, or was on Mo or a compound.", "That check is of clean faces. Among spectators only two values were checked, water's binding among O on Ru and CO's barrier to burning among O on Rh (with 0.44 of a layer, against the measured 0.5), and the mean absolute error was 0.18 eV (20% of the mean size) in rev-vdW-DF2, 0.33 (37%) in r²SCAN+rVV10, 0.18 (21%) in optB88-vdW and 0.27 (30%) in RPBE. These are too few for a pass.", "A lower arrangement may exist. A fragment that is no step's reactant has seldom had such a start.", "Of 161 random states and tops on covered faces, a search twice as long from another seed found one lower by over 0.1 eV for 29 (18%), by 1.12 eV at most, and only a higher one for 25. It found one for 1 of the 2 that had none.", "In 14 random cases with no spin in the narrower cells, VASP's r²SCAN+rVV10 gave the saddles' heights over their two ends within 0.008 eV of this program's on average (1.0% of their mean size), and 0.04 eV at worst."], "search": "The learned potential PET-MAD relaxed 56 starts, and then 32 changes to the lowest. Another learned potential relaxed the lowest again. DFT relaxed 4 of the proposed structures.", "reaction": "H2O(g) → O* + H2(g)", "its_energy_eV": {"covered": {"rev-vdW-DF2": 0.4, "r²SCAN+rVV10": 0.37, "optB88-vdW": 0.36, "RPBE": 0.95, "range": "0.59 eV, 113% of their mean size (0.04 eV without RPBE)", "signs": "agree"}, "clean": {"rev-vdW-DF2": 0.44, "r²SCAN+rVV10": 0.42, "optB88-vdW": 0.4, "RPBE": 0.85}}, "rise_from_the_clean_face_eV": {"rev-vdW-DF2": -0.04, "r²SCAN+rVV10": -0.06, "optB88-vdW": -0.04, "RPBE": 0.11, "range": "0.17 eV, of values near zero (0.02 eV without RPBE)", "signs": "differ, but only by RPBE's"}, "in_rev-vdW-DF2": {"bonded": "O to 3 Ir", "bonded_on_the_clean_face": "O to 3 Ir", "bonds_to_the_slab_Å": {"O1–Ir(s)": [2.07, 2.09, 2.1]}, "bader_charge_e": -0.83, "work_function_eV": {"the_layer_alone": 4.01, "with_it": 4.07}, "wavenumbers_cm-1": "329 346 481", "to_the_nearest_spectators_Å": ["O1–H(l) 2.34", "O1–H(l) 2.34", "O1–H(l) 2.50"], "structure_Å": "O1 0.00 0.00 1.18; Ir(s) 0.04 -1.59 -0.18; Ir(s) -1.37 0.75 -0.18; Ir(s) 1.36 0.80 -0.20; H(l) 1.70 -0.94 2.47; H(l) -1.32 -1.50 2.38; H(l) 0.60 1.78 2.82"}, "notes": ["Some of the clean face's values are from a cell of another width."], "run_times": ["a search for a fragment's layers with the learned potential PET-MAD (241 atoms): 2,875 s on 16 vCPUs (AMD EPYC).", "anneals by molecular dynamics, and relaxations with a learned potential, and not DFT (189 atoms): 151 s on one shared H100.", "relaxations with a learned potential, and not DFT, 2 runs (189 to 190 atoms): 2 s each on one shared H100.", "rev-vdW-DF2 relaxation of a slab in our DFT code, 9 runs (189 to 190 atoms): 179 to 524 s each on 16 vCPUs (AMD EPYC, Intel Xeon).", "a run of our DFT code that needed more memory, 3 runs (189 to 190 atoms): 253 to 425 s each on 16 vCPUs (AMD EPYC).", "rev-vdW-DF2 single point on a slab in our DFT code, with a search for lower electronic states, 3 runs (189 to 190 atoms): 839 to 1,751 s each on 32 vCPUs (AMD EPYC, Intel Xeon).", "a search for a fragment's poses with the learned potential PET-MAD (151 atoms): 61 s on 16 vCPUs (AMD EPYC).", "a search for a fragment's poses among spectators with the learned potential PET-MAD (190 atoms): 301 s on 16 vCPUs (AMD EPYC).", "r²SCAN+rVV10 single point on a slab in our DFT code, with a search for lower electronic states, 2 runs (189 to 190 atoms): 792 to 797 s each on 16 vCPUs (AMD EPYC).", "optB88-vdW single point on a slab in our DFT code, with a search for lower electronic states, 2 runs (189 to 190 atoms): 238 to 721 s each on 16 vCPUs (AMD EPYC, Intel Xeon).", "RPBE single point on a slab in our DFT code, with a search for lower electronic states, 2 runs (189 to 190 atoms): 225 to 256 s each on 16 vCPUs (AMD EPYC).", "rev-vdW-DF2 single point on a slab in our DFT code, with a search for lower electronic states (189 atoms): 169 s on 16 vCPUs (AMD EPYC).", "rev-vdW-DF2 force constants of an adsorbate by finite differences in our DFT code (190 atoms): 601 s on 16 vCPUs (Intel Xeon)."]}